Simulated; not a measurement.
{"formula": "DyH3", "space_group": "P-3c1", "property": "a calculation that gave no result", "of": {"calculation": "the study of a defect", "settings": {"put": "vacancy", "on": "Dy", "light": true}}, "method": {"name": "the study of a defect, for the crystal as relaxed in r²SCAN", "program": "our DFT code"}, "notes": ["The remaining notes are on the crystal's structure and ground state.", "Dy is calculated as trivalent, with its 4f electrons held in the core, so their moment and levels are left out. Its PAW file is pslibrary's, regenerated with an added f projector that was set by agreement with VASP."], "caution": "The crystal's structure or ground state is in some doubt; see the notes after the results.", "structure": {"cell": {"a": 6.312, "c": 6.585}, "sites": [["Dy", "6f", 0.3373, 0, 0.25], ["H", "2a", 0, 0, 0.25], ["H", "4d", "1/3", "2/3", 0.1873], ["H", "12g", 0.0313, 0.3523, 0.9089]], "relaxed_in": "r²SCAN", "starting_structure": "a calculated one from the Materials Project"}, "ground_state": {"method": "r²SCAN", "program": "our DFT code", "energy_above_hull_meV_per_atom": 0, "magnetic_order_without_4f_moments": "none"}, "notes_on_the_results": {"notes": ["Across so narrow a gap the permittivity is found on a coarse k-mesh, and there a polar vibration is imaginary, at 163i cm⁻¹. Either the crystal would distort or that mesh is too coarse.", "The remaining notes are on the crystal's structure and ground state.", "The ground state's bands, in r²SCAN, touch or overlap only slightly, and that functional can close a real gap."]}, "run_times": {"this_calculation": ["Our DFT code, r²SCAN single point (24 atoms, 4×4×4 k-mesh): 6 s on 4 vCPUs (AMD EPYC).", "Our DFT code, HSE06 single point with band energies, 2 runs (24 atoms, 100 k-points): 65 s (bands at 1 k-point) and 3.1 min (bands at 4 k-points) on 16 vCPUs (AMD EPYC).", "Our DFT code, r²SCAN DFPT permittivity and Born charges with their ground state (24 atoms, 48 k-points): 62 s on 16 vCPUs (AMD EPYC).", "Our DFT code, r²SCAN DFPT Γ-point phonons with their ground state (24 atoms, 48 k-points): 6.1 min on 16 vCPUs (AMD EPYC).", "Together these used 3.0 vCPU-hours."]}}